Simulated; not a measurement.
{"film": "amorphous In–Ga oxide (In:Ga = 1:1)", "defect": "one added H", "series": "Added H atoms in amorphous In–Ga oxide (In:Ga = 1:1), from site to site", "method": "Plane-wave PAW DFT in our DFT code, at the one k-point (¼, ¼, ¼) and at the film's own fixed lattice. r²SCAN found the structures, with the middle of a smooth cutoff at 330 eV in the searches and then at 540 eV. HSE06, DD-PBE0 and HISS are single points at those structures, at 510 eV. DD-PBE0 has 1/ε∞ = 0.275 of exact exchange, by the film's calculated ε∞, and HISS is a double range-separated hybrid. An even number of electrons was relaxed without spin, and then tested for a lower magnetic state in r²SCAN, but in the hybrids only at saddles with a narrow gap. \"HSE06, relaxed\" is no single point, but has each structure converged again in HSE06. At each charge DFT relaxed starting structures about the site, and for a full shell that stayed there a learned potential proposed more. The lowest form at the site was taken, which needn't be the lowest in the cell. Where hops were searched, it then settled, step by step, into any lower minimum that it reaches with its electrons kept, either over less than 0.2 eV or, if that minimum is no hop away, by a way no higher than its lowest hop. Values are for the settled form unless they say otherwise. H was searched throughout one sphere, of radius 3.5 Å about an O, so its forms lie at different places. At +1 it's a hydroxyl. At −1 it was searched as H⁻ on metal, and separately as a hydroxyl beside two electrons that metals trap within 4.2 Å of the H, and a level takes the lower of those in each method unless it says otherwise. That second search mostly began by drawing two metals together as the O between them made way. It had no learned potential, hops or settling, so how fast its form arises is unknown, and charge 0 wasn't started from it. A formation energy has the Fermi level at the conduction edge, counts O from ½O₂ and H from ½H₂ at rest, and has Kumagai and Oba's correction for a charge's images. A level (q/q′) is the Fermi level at which those charges tie. Levels are counted from the same method's conduction edge in the perfect cell, with its atoms at rest, so a negative one is in the gap and a positive one in the band. That edge is at Γ, from a 2×2×2 mesh. Electrons that spread over more than a quarter of the atoms are the band's, and give no value. Atoms' shares and charges, lengths and harmonic wavenumbers are r²SCAN's. A free energy adds the ideal gas and three modes for each atom that comes or goes, and no other change in the film's vibrations or edges. To see whether the glass itself had relaxed, each full shell's form was undone, with any missing O put back in the best of up to 25 holes. A form one hop away wasn't, and may include such a gain. It's the end of one of the lowest few hops, and others may end lower. In, Ga and Zn count as bonded to O within 2.65, 2.35 and 2.5 Å, and to H within 2.45, 2.2 and 2.25. A bond to O is broken or made if it passes that by 0.15 Å on both sides. Coordinates are in Å from the O, the vacant site, the H or the middle of two H.", "film's_making": "The film is modelled by 8 cubic, periodic and stoichiometric cells of 180 atoms, with no surface and no hydrogen of their own. A learned potential cooled each from a melt, at 10 K/ps from 1,900 to 700 K, at no pressure. r²SCAN relaxed the cells to zero pressure, though a cube keeps a shear stress of about 1 GPa, and aged them: it put a vacancy (neutral, and +2) or a proton at each O, or a hydride beside each metal atom, relaxed, undid that and relaxed again, and kept any form that was over 0.04 eV lower with no O–O or metal–metal bond. A wider search can still find lower ones. A sputtered or ALD film isn't made so, and its structure may differ.", "known_errors": "At 34 sites r²SCAN's search was repeated with twice the effort and another seed. Of their 60 forms, 49 kept their energy within 0.05 eV. Seven came out lower, by up to 0.4 eV (about 30% of r²SCAN's gap), and four higher, by up to 0.75. Forms in five compositions were relaxed again in cells eight times as large, in r²SCAN at the lower cutoff and with no new search. Some bare vacancies then gave their electrons to the band, and fell by 0.4 to 1.5 eV (30% of r²SCAN's gap or more), so the small cell can hold forms that a film wouldn't. They were all three neutral ones whose filled level lay within 0.3 eV of the conduction edge, three of 13 from there to 0.7, and seven of nine at +1 within 0.6, but none of 13 deeper forms. With electrons kept at the defect, 39 levels moved by 0.05 eV (root mean square; 4% of that gap), and 81 formation energies by 0.06, but 20 others, in which more than five atoms move over 0.5 Å, by 0.18 (15%). At the same structures, 16 r²SCAN levels differed in VASP by 0.04 eV, and 40 formation energies by 0.07 (root mean squares; 3 and 5% of the gap). From each method's conduction edge, 29 levels lay on average 0.57 eV higher in r²SCAN than in the RPA with G₀W₀'s edge, and 0.40 higher in HSE06 (19 and 14% of G₀W₀'s gap). DD-PBE0's and HISS's differed from the RPA's by 2 and 5% of it (root mean squares), though their gaps are 17% wider. Those tests were made before the hydroxyl was searched at −1. With about twice the starts its energy stayed within 0.05 eV at 17 of 24 sites, fell at six, by up to 0.3 eV (about 25% of r²SCAN's gap), and rose at one, by 0.4. A site then also starts from the whole cell's other minima, which lowered about one in eight, by a median of 0.3 eV and up to 1.2. Others may be missed by as much. In cells eight times as large, 20 forms with two electrons trapped beside one H were relaxed again too. Five of the nine whose filled level lay over r²SCAN's conduction edge or within 0.3 eV of it gave them to the band, but none of 11 deeper ones. With their electrons kept, their levels moved by 0.05 eV (root mean square; 3% of r²SCAN's gap). With the hydroxyl, 13 r²SCAN levels differed in VASP by 0.02 eV (2% of the gap), and 11 lay on average 0.57 eV over the RPA's, HSE06's 0.36 over, DD-PBE0's 0.04 under and HISS's 0.06 over (19, 12, 1 and 2% of G₀W₀'s gap). The correction for images puts its whole charge at the H, which by a model of two point charges lowers its level by about 0.02 eV.", "lab_check": "We found no measured thermodynamic level or formation energy of this defect in an amorphous film, so those and their trends with composition are unchecked. r²SCAN and HSE06 make H a shallow donor in crystalline ZnO, In₂O₃ and β-Ga₂O₃, as H or muonium is observed to be, while DD-PBE0 and HISS put its (+1/−1) level 0.3 eV under β-Ga₂O₃'s conduction edge. In dense amorphous InGaZnO₄ each method makes the lowest H⁺ stabler than the lowest H⁻ up to the conduction edge, in all eight cells, and in HSE06 no neutral atom was stable at any of 58 sites, as measured carriers and muons imply. A hydroxyl beside two trapped electrons, which was searched after that check, is stabler than the cell's lowest H⁺ at the edge in one of them in DD-PBE0 and HISS, and in none in r²SCAN or HSE06. With no bar set, H⁻'s filled level there (at the 50 or so sites where it stood out from the valence band) was on average 27% shallower in HSE06 than a measured state that grows with H but may be OH's, and 3 to 6% deeper in HISS and DD-PBE0. Five of hydrogen's harmonic wavenumbers in crystalline ZnO and In₂O₃ were 5.3% from measured ones in r²SCAN (root mean square, with the stretches' anharmonicity taken out), which just misses our bar of 5%. HSE06's gap of amorphous InGaZnO₄ is 21% under measured ones, and DD-PBE0's and HISS's are 8 to 9% over.", "cell": {"atoms": "In36 Ga36 O108", "side_Å": 13.26, "film's_density_g/cm³": 6.02}, "site": "cell 7, site 133, an O that was chosen at random, apart from its cell's others", "cell's_gap_eV": {"r²SCAN": 1.74, "HSE06": 2.77, "DD-PBE0": 3.71, "HISS": 3.72, "HSE06, relaxed": 2.83}, "calculated_static_permittivity_in_the_correction": 12.9, "charges": [{"charge": "+1", "starting_structures": "54, of which 14 went to another place or bonding", "hydrogen_is": "a hydroxyl", "hydrogen": [{"nearest_O_Å": 0.99, "next_O_Å": 1.66, "between_those_O_Å": 2.64, "nearest_O's_metals": "Ga at 1.98 Å (5 O), In at 2.03 Å (4 O)", "Bader_charge_e": 0.62}], "from_the_chosen_site_Å": 2.42, "film's_change": {"furthest_move": "Ga by 0.82 Å", "move_over_0.5_Å": "1 Ga and 1 O", "bonds_broken": "1 Ga–O", "bonds_made": "2 Ga–O"}, "atoms_within_3.5_Å_xyz": "H 0.00 0.00 0.00; O -0.13 0.46 0.87; O 0.17 -0.83 -1.42; O -1.49 1.50 -1.19; In 1.49 -0.15 1.93; Ga -1.25 -1.90 -0.91; Ga -1.37 1.98 0.67; In 0.26 1.17 -2.29; O 1.75 -2.07 1.19; O 2.13 1.55 -1.42; O -1.30 -2.80 0.66; O -3.02 1.20 1.06", "H's_wavenumbers_cm⁻¹": [3175, 1208, 919], "formation_energy_eV": {"r²SCAN": -0.62, "HSE06": -0.49, "DD-PBE0": -0.1, "HISS": -0.14, "HSE06, relaxed": -0.52}, "of_which_the_images'_correction_in_r²SCAN_eV": 0.12, "to_add_for_a_free_energy_eV": {"for its H, against 0.05 bar of H₂": {"100 °C": 0.45}}}, {"charge": "0", "searched_without": "any start from the hydroxyl beside trapped electrons, which with one electron may be a form too, and the lowest", "starting_structures": "2, of which 1 trapped their charge elsewhere in the film and 1 gave electrons to the conduction band", "no_form": "r²SCAN found none here, and the hybrids weren't tried."}, {"charge": "−1", "searched_as": "H⁻ on metal", "starting_structures": "45, of which 10 went to another place or bonding and 13 gave electrons to the conduction band", "hydrogen_is": "H on metal", "hydrogen": [{"nearest_O_Å": 2.53, "its_metals": "In at 1.68 Å (3 O)", "Bader_charge_e": -0.29}], "from_the_chosen_site_Å": 2.86, "film's_change": {"furthest_move": "O by 1.41 Å", "move_over_0.5_Å": "3 O", "bonds_broken": "3 In–O", "bonds_made": "1 In–O and 1 Ga–O"}, "atoms_within_3.5_Å_xyz": "H 0.00 0.00 0.00; In 0.82 -0.77 1.25; O -0.55 -1.46 -1.99; O -1.14 1.78 1.56; O -2.55 -0.56 0.41; Ga -2.35 1.37 0.18; O 1.63 0.90 -2.08; In -0.33 0.50 -2.74; Ga -1.99 -1.82 -0.89; O 1.41 2.45 0.25; O -2.21 0.87 -1.71; O 1.18 -2.76 0.67; O 2.79 -0.23 1.51; Ga 0.26 3.00 1.49; O 0.25 -1.04 3.26", "H's_wavenumbers_cm⁻¹": [1925, 569, 475], "formation_energy_eV": {"r²SCAN": 0.97, "HSE06": 0.85, "DD-PBE0": 0.44, "HISS": 0.52, "HSE06, relaxed": 0.82}, "of_which_the_images'_correction_in_r²SCAN_eV": 0.07, "to_add_for_a_free_energy_eV": {"for its H, against 0.05 bar of H₂": {"100 °C": 0.29}}}, {"charge": "−1", "searched_as": "a hydroxyl beside two trapped electrons", "starting_structures": "98, of which 43 gave electrons to the conduction band, 19 went to another place or bonding and 6 trapped their charge elsewhere in the film", "hydrogen_is": "a hydroxyl", "hydrogen": [{"nearest_O_Å": 0.989, "next_O_Å": 2.6, "between_those_O_Å": 2.64, "nearest_O's_metals": "Ga at 1.91 Å (5 O), Ga at 1.99 Å (5 O)", "Bader_charge_e": 0.52}], "trapped_electrons": {"of_the_highest_filled_level": "In with 3 O has 34% (and gains 0.92 e)"}, "from_the_chosen_site_Å": 2.94, "film's_change": {"furthest_move": "O by 1.49 Å", "move_over_0.5_Å": "3 O and 2 Ga", "bonds_broken": "3 In–O and 1 Ga–O", "bonds_made": "1 In–O and 2 Ga–O"}, "atoms_within_3.5_Å_xyz": "H 0.00 0.00 0.00; O -0.93 0.30 -0.15; In 2.36 0.06 0.44; Ga -0.76 2.26 -0.44; Ga -1.93 0.41 1.48; O -1.17 -1.33 1.91; O -0.23 -2.66 -0.59; Ga -0.14 -1.71 -2.15; O -0.52 1.69 -2.28; O 0.43 2.70 0.93; O 1.28 -0.71 -2.70; Ga -1.66 -2.59 0.67; Ga 0.44 -1.27 2.96; O -2.34 2.25 0.66; O 1.97 -0.31 2.66; O -1.04 1.13 2.95; O -1.89 -1.32 -2.53", "H's_wavenumbers_cm⁻¹": [3196, 884, 795], "trapped_electrons'_Kohn–Sham_level_eV": {"r²SCAN": 0.01, "HSE06": -0.39, "DD-PBE0": -1.17, "HISS": -0.72, "HSE06, relaxed": -0.5}, "formation_energy_eV": {"r²SCAN": 0.95, "HSE06": 0.78, "DD-PBE0": 0.4, "HISS": 0.58, "HSE06, relaxed": 0.75}, "of_which_the_images'_correction_in_r²SCAN_eV": 0.08, "to_add_for_a_free_energy_eV": {"for its H, against 0.05 bar of H₂": {"100 °C": 0.42}}, "relaxed_at_+1,_in_r²SCAN_at_the_lower_cutoff": {"over_the_form_given_at_+1_eV": 1.49, "film's_furthest_atom_from_its_first_place_Å": 1.53}}], "level_(+1/−1)_from_the_conduction_edge_eV": {"r²SCAN": 0.78, "HSE06": 0.64, "DD-PBE0": 0.25, "HISS": 0.33, "HSE06, relaxed": 0.63}, "that_level_with_each_form_at_−1_eV": {"searched as H⁻ on metal": {"r²SCAN": 0.79, "HSE06": 0.67, "DD-PBE0": 0.27, "HISS": 0.33, "HSE06, relaxed": 0.67}, "searched as a hydroxyl beside two trapped electrons": {"r²SCAN": 0.78, "HSE06": 0.64, "DD-PBE0": 0.25, "HISS": 0.36, "HSE06, relaxed": 0.63}}, "stable_charge_at_the_conduction_edge,_before_any_hop": {"r²SCAN": "+1", "HSE06": "+1", "DD-PBE0": "+1", "HISS": "+1", "HSE06, relaxed": "+1"}, "those_methods_agree_on_it": true, "notes": ["In the second form at −1, in r²SCAN, the highest filled level lies over the conduction edge or within 0.3 eV of it, so in a larger cell the band may take its electrons."], "note_on_the_runs": "A run of rough relaxations has up to four, with the time of all and the steps of the longest.", "run_times": ["rough r²SCAN relaxations of a search, in our DFT code, 31 runs (180 to 181 atoms): 55 to 721 s each on 8 vCPUs (AMD EPYC).", "relaxations with a learned potential, and not DFT, 2 runs (181 atoms): 7 s each on one shared H100.", "r²SCAN relaxation and single point, in our DFT code, 3 runs (181 atoms): 259 to 322 s each on 8 vCPUs (AMD EPYC, Intel Xeon).", "single points in HSE06, DD-PBE0, HISS, with the search for lower states, in our DFT code, 3 runs (180 to 181 atoms): 40 to 55 s each on one H200.", "HSE06 relaxation and single point, in our DFT code, 3 runs (180 to 181 atoms): 24 to 29 s each on one H200.", "r²SCAN force constants by finite differences, in our DFT code, 3 runs (181 atoms): 268 to 819 s each on 8 vCPUs (AMD EPYC, Intel Xeon).", "the molecule H₂ in each method, in our DFT code (2 atoms): 149 s on 8 vCPUs (AMD EPYC).", "rough r²SCAN relaxations of a search, in our DFT code, 27 runs (180 to 181 atoms): 179 to 3,315 s each on 4 vCPUs (AMD EPYC, Intel Xeon).", "single points in HSE06, DD-PBE0, HISS, with the search for lower states, in our DFT code (181 atoms): 46 s on one H100.", "HSE06 relaxation and single point, in our DFT code (181 atoms): 34 s on one H100.", "r²SCAN relaxation and single point, in our DFT code (180 atoms): 15 s on one H200.", "single points in r²SCAN, HSE06, DD-PBE0, HISS, with the search for lower states, in our DFT code (180 atoms): 165 s on one H100.", "single points in HSE06, with the search for lower states, in our DFT code (180 atoms): 39 s on one H200."]}